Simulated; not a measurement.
{"formula": "LaIr3", "space_group": "R-3m", "property": "relaxed structure and ground state", "method": {"name": "r²SCAN+D4", "program": "dft", "in_general": "The crystal is relaxed with density functional theory in a plane-wave PAW code, using r²SCAN+D4, with spin. That is r²SCAN, a meta-GGA functional, with the D4 correction for dispersion forces. DFT starts from a learned potential's guess (PET-MAD or PET-OMat) where that lies near the starting structure, and from the starting structure too where the guess goes far. A few collinear magnetic orders are tried wherever a moment survives, and the relaxation keeps the starting symmetry unless such an order lowers it. All this is at 0 K, for perfectly ordered crystals, without zero-point energy, spin–orbit coupling or a Hubbard U. D4 adds an attraction between pairs of atoms, whose strength goes by their elements, their numbers of neighbours and their estimated charges, and a term for triples. For many elements the pairs' strength can change abruptly with the number of neighbours, which put steps of up to 40 meV per atom in the energies of their measured crystals as we scaled the cells. Such steps turned up with Be, Na, Mg, K, Ca, Cr, Mn, Fe, Co, Ni, Rb, Sr, Tc, Ru, Pd, In, Sn, Cs, Ba, Eu, Re, Os, Tl and Pb, though seldom with some of them. Smaller ones, of up to about 7 meV per atom, also turned up with some of the other elements, most often Mo and W."}, "values": {"volume_Å3_per_atom": 18.37, "density_g_per_cm3": 16.17, "formation_energy_eV_per_atom": -0.571, "band_gap_eV": 0.0, "magnetic_order": "none"}, "structure": {"cell": {"a": 5.37, "c": 26.488}, "sites": [["La", "3a", 0, 0, 0], ["La", "6c", 0, 0, 0.1396], ["Ir", "3b", 0, 0, 0.5], ["Ir", "6c", 0, 0, 0.3314], ["Ir", "18h", 0.1642, 0.8358, 0.4134]], "relaxed_in": "r²SCAN+D4", "starting_structure": "a calculated one from the Materials Project", "before_relaxation": {"space_group": "R-3m", "cell": {"a": 5.393, "c": 26.583}, "sites": [["La", "3a", 0, 0, 0], ["La", "6c", 0, 0, 0.1396], ["Ir", "3b", 0, 0, 0.5], ["Ir", "6c", 0, 0, 0.3313], ["Ir", "18h", 0.1641, 0.8359, 0.4134]]}}, "notes_on_the_results": {"notes": ["Relaxed LaIr₃: space group R-3m, 12 atoms in the primitive cell, 18.37 Å³ per atom, 16.17 g/cm³", "Neighbours: La1 has 18 Ir (6 at 3.10 and 12 at 3.42 Å) and 2 La at 3.70 Å. La2 has 12 Ir (6 at 3.11, 3 at 3.18 and 3 at 3.40 Å) and 4 La (3 at 3.42 and 1 at 3.70 Å). Ir1 has 6 Ir at 2.76 Å and 6 La at 3.18 Å [icosahedron]. Ir2 has 9 Ir (3 at 2.60, 3 at 2.65 and 3 at 3.10 Å) and 3 La at 3.10 Å. Ir3 has 7 Ir at 2.60 to 2.76 Å and 5 La (2 at 3.11, 1 at 3.40 and 2 at 3.42 Å) [icosahedron].", "Formation energy: −0.571 eV per atom, from double hcp La (space group P6_3/mmc) and fcc Ir (space group Fm-3m).", "Magnetism: no moments. No lower state came from starting with parallel or opposed spins.", "Band gap (r²SCAN+D4): none, so it is a metal. The density of states at the Fermi level, averaged over about 0.1 eV, is 0.81 per eV per atom."]}, "run_times": {"this_calculation": ["r²SCAN+D4 single point, 10 runs (12 atoms): from 8 s (196 k-points, light settings) to 50 s (196 k-points, spin-polarised, light settings) on 4 vCPUs (AMD EPYC), summing to 4.2 min.", "r²SCAN+D4 single point, 2 runs (12 atoms, 196 k-points, spin-polarised, light settings): 31 s each on 16 vCPUs (AMD EPYC).", "r²SCAN+D4 relaxation (12 atoms, 196 k-points, 5 steps): 6 s on 16 vCPUs (AMD EPYC).", "r²SCAN+D4 single point with band energies (12 atoms, 242 k-points, bands at 98 k-points): 16 s on 16 vCPUs (AMD EPYC).", "Together these used 39 vCPU-minutes."]}}